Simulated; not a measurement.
{"material": "amorphous TeO₂", "defect": "H in place of O", "method": "These results are calculated by density functional theory, in the hybrid HSE06 unless a key names another functional. The film is modelled by 6 periodic cells, with no surface, which were chosen from 8 for a low energy and a wide gap. First the learned potential PET-MAD-S 1.6 quenched them from the melt at about 50 K/ps, with springs to keep hot anions from pairing. r²SCAN then aged each by keeping whichever of over 100 local disturbances lowered it, and r²SCAN+rVV10 relaxed it to zero stress. Plain r²SCAN then relaxed its atoms once more. Each site is a random O atom of a cell. The film only relaxes about the defect, and isn't melted or annealed with it, so an impurity that was there during growth may be bonded otherwise. Our plane-wave PAW DFT code relaxed each charge at fixed volume and spin, first in r²SCAN (500 eV) from distorted starts and from the neighbouring charges' structures, and then in HSE06 (450 eV) from the best of those, at Γ. Spin–orbit coupling and zero-point motion are left out. Charged cells have Kumagai and Oba's correction, and vertical levels that of Gake et al., both in our own code, with the film's dielectric constants from perturbation theory in r²SCAN, at Γ in one to three of its cells.", "known_error": "In our tests, mostly on vacancies, H and main-group guests in oxides and nitrides, a site's thermodynamic level in HSE06 moved by 0.05 eV in VASP at the same structures (root mean square), by 0.2 in a cell four times as large, and by 0.2 with 60% more starts, which moved a mean of six sites by 0.1. Most hardly moved, and a few by 1 eV or more. Those starts moved HSE06's vertical levels by 0.4 eV, and formation energies in both HSE06 and r²SCAN by 0.2, apart from two sites in Si₃N₄. Where we compared them, HSE06's gaps of such cells lay from about 1.5 eV under measured ones (SiO₂ and AlN) to about 1 over (Nb₂O₅), so whether a level near an edge is in a real film's gap isn't settled.", "check_against_measurements": "In HSE06, eleven vertical levels in amorphous oxides were 0.9 eV from measured absorption, photoemission and detrapping energies (root mean square), which misses our bar of 0.6, though an absorption also has the attraction that these leave out. The error in a change was 1.2 eV, against 2.1 for predicting none. HSE06's thermodynamic levels in two silicate glasses failed against redox potentials in melts: under 80% of pairs were in order, and changes were worse than predicting none. A melt compensates each charge and these cells don't, and the errors follow the defect's charge, by about 1 eV for each unit.", "definitions": "A level is the Fermi level at which two relaxed charges are equal in energy, whatever barrier lies between them. A vertical level keeps the atoms of its first charge, and has no attraction between electron and hole. Each method's edges are its own highest filled and lowest empty levels of the same cell with nothing added. They can be tail states, and they and the film's own traps can lie on the miscoordinated atoms that a fast quench leaves. U is the level at which a charge gains an electron less that at which it loses one. It is given only at sites where every carrier is on or beside the defect, so its mean needn't be the difference of the mean levels. A carrier counts as spread if under about half of it lies in a sphere of 15 atoms' volume. So small a cell can't hold a shallow, hydrogen-like state. A state with no unpaired electron is spin-restricted. Each method has its own state of each charge, which is the lowest that it found, except that one with a spread carrier has to be 0.7 eV lower to count, and one with a carrier trapped elsewhere 0.5 eV. Charges that weren't tried can be lower, as the film itself can trap further carriers. A bond is any contact within 0.45 Å of the covalent radii's sum that no third atom bridges at over 80°. Formation energies have the Fermi level at the method's own valence edge, and exchange atoms with H₂ molecules and O₂ molecules. They leave out what the glass itself gained, where undoing the defect shows a gain. An atom's spin or share is that in its Voronoi cell.", "charges_tried": ["+1", "0", "−1"], "site": "4 of 6", "place_angstrom": [10.35, 7.36, 0.86], "bonds_of_the_O_that_was_there_in_r2scan": "Te at 1.90, Te at 2.03 Å", "the_host_cells_atoms_by_number_of_bonds_in_r2scan": {"O": {"1": 3, "2": 59, "3": 6}, "Te": {"3": 8, "4": 15, "5": 11}}, "structure_before_relaxing_made_from_the_r2scan_host": {"lattice_angstrom": [[12.537, -0.058, 0.458], [-0.056, 11.544, 0.26], [0.458, 0.265, 11.559]], "positions_angstrom": {"O1": [10.78, 6.25, 7.0], "O2": [3.38, 7.62, 10.24], "O3": [12.35, 3.47, 6.59], "O4": [8.45, 5.75, 5.36], "O5": [10.99, 3.39, 11.59], "O6": [0.16, 9.71, 6.45], "O7": [2.92, 10.2, 11.82], "O8": [7.01, 1.0, 10.24], "O9": [11.35, 1.76, 4.79], "O10": [3.28, 4.28, 3.96], "O11": [6.28, 2.68, 6.14], "O12": [9.64, 2.76, 2.69], "O13": [7.9, 2.53, 0.79], "O14": [8.27, 0.73, 6.98], "O15": [9.73, 3.59, 6.33], "O16": [2.31, -0.44, 7.22], "O17": [4.28, 2.74, 9.45], "O18": [11.48, 2.67, 8.94], "O19": [4.43, 6.4, 12.42], "O20": [1.34, 10.95, 2.54], "O21": [1.52, 6.46, 3.62], "O22": [1.85, 5.16, 6.07], "O23": [5.46, 1.57, 0.75], "O24": [4.84, 11.61, 3.21], "O25": [7.72, 4.66, 2.72], "O26": [6.37, 2.29, 3.36], "O27": [4.58, 11.33, 9.63], "O28": [5.67, 8.5, 7.51], "O29": [2.14, 4.3, 10.76], "O30": [10.29, 7.3, 3.62], "O31": [10.05, 8.6, 7.93], "O32": [11.82, 0.86, 2.49], "O33": [3.6, 8.21, 2.86], "O34": [6.98, 10.05, 10.44], "O35": [2.9, 8.18, 7.57], "O36": [4.67, 8.63, 0.32], "O37": [9.63, 0.25, 1.19], "O38": [6.56, 9.25, 3.88], "O39": [3.01, 2.3, 0.75], "O40": [5.58, 5.67, 7.06], "O41": [5.93, 11.35, 5.8], "O42": [8.91, 8.07, 10.22], "O43": [6.93, 10.94, 1.59], "O44": [7.34, 8.33, 0.96], "O45": [5.19, 3.94, 1.49], "O46": [10.16, 10.73, 6.66], "O47": [1.02, 9.2, 9.26], "O48": [8.82, 2.9, 9.76], "O49": [11.47, 10.47, 4.43], "O50": [7.74, 7.01, 8.02], "O51": [1.34, 2.24, 2.89], "O52": [12.22, 9.39, 1.2], "O53": [3.96, 9.32, 5.34], "O54": [3.1, 5.12, 8.42], "O55": [9.08, 9.53, 2.62], "O56": [1.91, 1.06, 9.57], "O57": [4.04, 6.66, 5.15], "O58": [2.25, 2.69, 7.28], "O59": [9.95, 11.22, 9.35], "O60": [6.67, 5.86, 0.29], "O61": [8.89, 8.91, 5.25], "O62": [5.78, 4.79, 4.5], "O63": [1.53, 4.6, 1.81], "O64": [11.48, 7.15, 9.66], "O65": [12.71, 0.88, 6.87], "O66": [0.73, 7.44, 10.99], "O67": [10.93, 4.95, 2.21], "Te68": [3.86, 4.52, 10.01], "Te69": [11.04, 2.03, 6.73], "Te70": [0.45, 0.61, 3.63], "Te71": [7.11, 2.78, 10.92], "Te72": [6.55, 11.16, 3.78], "Te73": [8.9, 10.4, 8.1], "Te74": [4.1, 9.6, 7.18], "Te75": [10.44, 2.04, 10.33], "Te76": [5.58, 5.74, 1.83], "Te77": [5.58, 11.17, 11.2], "Te78": [6.41, 1.03, 6.96], "Te79": [9.97, 0.86, 2.95], "Te80": [11.49, 6.75, 2.25], "Te81": [1.1, 4.16, 7.5], "Te82": [0.91, 10.87, 0.69], "Te83": [8.3, 8.12, 3.68], "Te84": [2.99, 7.88, 0.73], "Te85": [4.61, 2.18, 2.3], "Te86": [9.21, 4.03, 1.27], "Te87": [3.28, 1.3, 8.41], "Te88": [4.22, 4.83, 5.76], "Te89": [11.85, 8.58, 10.97], "Te90": [7.32, 3.64, 4.33], "Te91": [8.41, 10.08, 0.89], "Te92": [2.71, 7.94, 4.46], "Te93": [1.26, 2.94, 0.89], "Te94": [0.41, 11.0, 7.84], "Te95": [10.24, 5.22, 5.53], "Te96": [9.75, 6.88, 8.78], "Te97": [1.85, 7.46, 9.15], "Te98": [1.41, 4.57, 3.79], "Te99": [6.65, 7.13, 6.54], "Te100": [11.05, 9.24, 5.81], "Te101": [7.05, 8.03, 10.84], "H102": [10.35, 7.36, 0.86]}}, "gap_in_hse06_ev": 3.91, "gap_in_r2scan_ev": 3.1, "levels": [{"charges": "+1/0", "above_valence_edge_in_hse06_ev": 2.99, "below_conduction_edge_in_hse06_ev": 0.92, "above_valence_edge_in_r2scan_ev": 2.45, "notes_on_hse06": ["Here the spin changes on the atoms beside the H, and hardly on the H itself."]}, {"charges": "0/−1", "above_valence_edge_in_hse06_ev": 1.76, "below_conduction_edge_in_hse06_ev": 2.15, "above_valence_edge_in_r2scan_ev": 1.29, "notes_on_hse06": ["Here the spin changes on the atoms beside the H, and hardly on the H itself."]}, {"charges": "+1/−1", "above_valence_edge_in_hse06_ev": 2.37, "below_conduction_edge_in_hse06_ev": 1.54, "above_valence_edge_in_r2scan_ev": 1.87}], "vertical_levels": [{"from_charge": "0", "to_charge": "+1", "above_valence_edge_in_hse06_ev": 0.6, "below_conduction_edge_in_hse06_ev": 3.31}, {"from_charge": "0", "to_charge": "−1", "above_valence_edge_in_hse06_ev": 3.44, "below_conduction_edge_in_hse06_ev": 0.47}, {"from_charge": "−1", "to_charge": "0", "above_valence_edge_in_hse06_ev": 0.41, "below_conduction_edge_in_hse06_ev": 3.5}], "u_by_charge_in_hse06_ev": {"0": -1.23}, "gained_by_the_glass_itself_in_hse06_ev": 0.01, "states_in_hse06": [{"charge": "+1", "unpaired_electrons": 0, "lowest_of_the_charges_tried_at_fermi_levels": "below 2.37 eV", "formation_energy_in_hse06_ev": 0.47, "formation_energy_in_r2scan_ev": 1.04, "correction_included_in_hse06_ev": 0.0, "bonds_of_the_added_H": "Te at 1.68 Å", "unpaired_electrons_tried_in_either_method": [0], "starts": {"HSE06": 1, "r²SCAN": 11}, "largest_force_ev_per_angstrom": 0.041, "relaxed_positions_of_atoms_that_moved_over_0.15_angstrom": {"O1": [10.68, 6.51, 6.61], "O3": [11.99, 3.56, 6.71], "O4": [8.19, 5.83, 5.33], "O6": [-0.15, 9.88, 6.31], "O7": [3.02, 10.4, 11.74], "O8": [7.19, 0.98, 10.17], "O9": [10.39, 2.13, 5.06], "O10": [3.18, 4.18, 4.17], "O11": [6.03, 2.47, 5.93], "O13": [8.01, 2.44, 0.68], "O14": [7.93, 0.75, 7.2], "O15": [9.44, 3.98, 6.79], "O16": [1.94, -0.08, 7.05], "O17": [3.89, 2.76, 9.31], "O18": [11.69, 2.49, 9.13], "O19": [4.58, 6.51, 12.37], "O20": [0.98, 10.67, 2.45], "O21": [1.47, 6.43, 3.79], "O22": [1.61, 5.08, 6.19], "O23": [5.47, 1.63, 0.57], "O24": [4.78, 11.51, 2.95], "O25": [7.48, 4.63, 2.74], "O26": [6.33, 2.2, 3.21], "O27": [5.0, 11.03, 9.38], "O29": [1.99, 4.43, 10.85], "O30": [10.04, 7.02, 3.68], "O31": [9.98, 8.71, 7.78], "O32": [11.76, 1.34, 2.95], "O34": [7.33, 10.02, 10.56], "O35": [3.0, 7.94, 7.47], "O36": [4.78, 8.72, 0.2], "O37": [9.9, 0.13, 1.57], "O38": [6.45, 9.12, 3.61], "O39": [3.01, 2.55, 0.55], "O41": [5.47, 11.24, 6.5], "O42": [9.2, 7.89, 10.22], "O43": [7.17, 11.01, 1.75], "O44": [7.68, 8.3, 1.0], "O46": [9.7, 10.81, 6.53], "O47": [1.14, 9.0, 9.25], "O48": [9.01, 2.87, 9.73], "O49": [11.09, 10.84, 4.44], "O51": [1.66, 1.86, 2.71], "O52": [12.23, 9.86, 0.49], "O54": [3.19, 5.32, 8.68], "O55": [9.21, 9.35, 2.76], "O56": [1.71, 0.9, 9.63], "O58": [1.89, 2.64, 7.34], "O59": [9.95, 11.36, 9.18], "O60": [6.84, 5.84, 0.39], "O61": [8.64, 8.76, 5.26], "O62": [5.64, 4.65, 4.5], "O63": [1.55, 4.52, 2.0], "O64": [11.67, 7.21, 9.25], "O65": [12.14, 0.97, 6.7], "O66": [0.18, 7.36, 11.28], "O67": [11.06, 5.01, 1.99], "Te68": [3.78, 4.4, 10.24], "Te69": [10.52, 2.26, 6.92], "Te70": [0.6, 0.45, 3.46], "Te71": [7.25, 2.74, 10.81], "Te72": [6.41, 10.98, 3.59], "Te73": [8.68, 10.57, 8.16], "Te75": [10.52, 1.97, 10.45], "Te76": [5.73, 5.72, 1.89], "Te77": [5.75, 11.02, 11.06], "Te78": [6.09, 1.19, 7.27], "Te79": [9.97, 0.87, 3.44], "Te80": [11.36, 6.85, 2.12], "Te81": [0.74, 4.13, 7.55], "Te82": [1.05, 11.1, 0.47], "Te83": [8.23, 7.91, 3.64], "Te84": [3.17, 7.9, 0.65], "Te85": [4.62, 2.19, 2.13], "Te87": [2.9, 1.29, 8.31], "Te89": [12.05, 8.62, 10.59], "Te90": [7.16, 3.52, 4.28], "Te91": [8.76, 10.21, 1.13], "Te94": [0.05, 11.2, 7.65], "Te95": [9.97, 5.23, 5.45], "Te96": [9.87, 6.93, 8.54], "Te97": [2.15, 7.18, 8.93], "Te98": [1.36, 4.59, 3.99], "Te100": [10.67, 9.33, 5.8], "Te101": [7.4, 7.99, 10.91], "H102": [10.04, 7.38, 1.23]}}, {"charge": "0", "unpaired_electrons": 1, "carriers": "on or beside the defect", "formation_energy_in_hse06_ev": 3.45, "formation_energy_in_r2scan_ev": 3.49, "bonds_of_the_added_H": "Te at 1.67 Å", "atoms_with_most_spin": [{"atom": "Te80", "spin": 0.59, "from_the_added_atom_angstrom": 1.7, "bonds": "H at 1.67, O at 2.07, O at 2.17, O at 2.49 Å"}, {"atom": "O67", "spin": 0.18, "from_the_added_atom_angstrom": 2.8, "bonds": "Te at 1.86, Te at 2.49 Å"}], "unpaired_electrons_tried_in_either_method": [1], "starts": {"HSE06": 1, "r²SCAN": 18}, "largest_force_ev_per_angstrom": 0.04, "relaxed_positions_of_atoms_that_moved_over_0.15_angstrom": {"O1": [10.73, 6.37, 6.77], "O2": [3.44, 7.79, 10.19], "O3": [11.94, 3.51, 6.66], "O4": [8.25, 5.88, 5.39], "O5": [11.18, 3.28, 11.56], "O6": [0.01, 9.86, 6.23], "O7": [3.07, 10.51, 11.59], "O8": [7.11, 1.02, 10.0], "O9": [10.37, 2.06, 4.98], "O10": [3.13, 4.17, 4.26], "O11": [6.14, 2.39, 5.85], "O12": [9.41, 2.58, 2.69], "O13": [8.17, 2.2, 0.44], "O14": [7.98, 0.58, 7.09], "O15": [9.39, 3.85, 6.73], "O16": [2.02, -0.02, 6.98], "O17": [3.87, 2.84, 9.27], "O18": [11.7, 2.38, 9.05], "O19": [4.57, 6.58, 12.31], "O20": [1.04, 10.71, 2.28], "O21": [1.45, 6.46, 3.84], "O22": [1.51, 5.1, 6.24], "O23": [5.48, 1.7, 0.5], "O24": [4.78, 11.51, 2.94], "O25": [7.39, 4.7, 2.73], "O26": [6.33, 2.22, 3.14], "O27": [4.99, 11.03, 9.3], "O29": [1.97, 4.55, 10.87], "O30": [10.1, 7.03, 3.68], "O32": [11.74, 1.22, 2.88], "O34": [7.31, 10.04, 10.52], "O35": [3.02, 7.9, 7.45], "O36": [4.79, 8.8, 0.2], "O37": [9.87, 0.06, 1.5], "O38": [6.47, 9.12, 3.66], "O39": [2.94, 2.6, 0.48], "O41": [5.45, 11.21, 6.47], "O42": [9.14, 7.88, 10.32], "O43": [7.14, 10.99, 1.73], "O44": [7.55, 8.32, 1.01], "O45": [5.02, 4.05, 1.51], "O46": [9.89, 10.72, 6.58], "O47": [1.09, 9.07, 9.07], "O48": [9.06, 2.84, 9.53], "O49": [11.19, 10.63, 4.38], "O51": [1.63, 1.9, 2.68], "O52": [12.27, 10.19, 0.22], "O53": [4.1, 9.27, 5.38], "O54": [3.27, 5.43, 8.77], "O55": [9.2, 9.31, 2.7], "O56": [1.79, 0.91, 9.55], "O58": [1.86, 2.68, 7.32], "O60": [6.81, 5.86, 0.38], "O61": [8.76, 8.81, 5.23], "O62": [5.6, 4.63, 4.54], "O63": [1.65, 4.56, 2.04], "O64": [11.65, 7.11, 9.53], "O65": [12.19, 0.94, 6.58], "O66": [0.45, 7.69, 11.38], "O67": [11.17, 4.6, 2.13], "Te68": [3.78, 4.4, 10.32], "Te69": [10.51, 2.15, 6.83], "Te70": [0.64, 0.4, 3.35], "Te71": [7.35, 2.74, 10.71], "Te72": [6.42, 10.97, 3.58], "Te75": [10.48, 1.9, 10.38], "Te76": [5.73, 5.74, 1.91], "Te77": [5.74, 11.07, 10.98], "Te78": [6.19, 1.13, 7.21], "Te79": [9.94, 0.78, 3.34], "Te80": [11.51, 7.06, 2.17], "Te81": [0.63, 4.1, 7.55], "Te82": [1.15, 11.29, 0.31], "Te83": [8.31, 7.89, 3.67], "Te84": [3.17, 7.96, 0.6], "Te85": [4.64, 2.2, 2.07], "Te86": [9.65, 3.9, 1.34], "Te87": [2.95, 1.36, 8.22], "Te89": [12.12, 8.76, 10.62], "Te90": [7.15, 3.54, 4.24], "Te91": [8.69, 10.15, 1.07], "Te93": [1.18, 3.1, 0.96], "Te94": [0.13, 11.19, 7.56], "Te95": [10.0, 5.2, 5.52], "Te96": [9.9, 6.9, 8.71], "Te97": [2.19, 7.17, 8.93], "Te98": [1.33, 4.62, 4.01], "Te100": [10.83, 9.29, 5.72], "Te101": [7.32, 7.99, 10.92], "H102": [10.19, 7.06, 1.16]}}, {"charge": "−1", "unpaired_electrons": 0, "carriers": "on or beside the defect", "lowest_of_the_charges_tried_at_fermi_levels": "above 2.37 eV", "formation_energy_in_hse06_ev": 5.21, "formation_energy_in_r2scan_ev": 4.78, "correction_included_in_hse06_ev": 0.11, "bonds_of_the_added_H": "Te at 1.65 Å", "other_minima": [{"uncorrected_energy_over_this_in_hse06_ev": 1.05, "unpaired_electrons": 2, "carriers": "some trapped elsewhere in the film"}], "unpaired_electrons_tried_in_either_method": [0, 2], "starts": {"HSE06": 2, "r²SCAN": 24}, "largest_force_ev_per_angstrom": 0.024, "relaxed_positions_of_atoms_that_moved_over_0.15_angstrom": {"O1": [10.77, 6.35, 6.79], "O2": [3.48, 7.76, 10.2], "O3": [12.02, 3.49, 6.65], "O4": [8.29, 5.83, 5.39], "O5": [11.29, 3.11, 11.45], "O6": [0.03, 9.82, 6.22], "O7": [3.09, 10.5, 11.42], "O8": [7.28, 1.01, 10.08], "O9": [10.42, 2.03, 4.95], "O10": [3.17, 4.14, 4.28], "O11": [6.17, 2.4, 5.87], "O12": [9.52, 2.43, 2.66], "O13": [8.23, 2.4, 0.49], "O14": [7.99, 0.54, 7.07], "O15": [9.47, 3.82, 6.71], "O16": [2.07, -0.01, 6.94], "O17": [3.87, 2.88, 9.23], "O18": [11.76, 2.15, 9.01], "O19": [4.57, 6.61, 12.36], "O20": [1.08, 10.63, 2.16], "O22": [1.54, 5.18, 6.25], "O23": [5.53, 1.78, 0.45], "O24": [4.81, 11.6, 2.81], "O25": [7.38, 4.7, 2.73], "O26": [6.26, 2.25, 3.16], "O27": [5.2, 11.07, 9.28], "O28": [5.76, 8.63, 7.6], "O29": [1.81, 4.55, 10.89], "O30": [9.99, 7.08, 3.57], "O32": [11.82, 1.08, 2.93], "O34": [7.42, 10.02, 10.57], "O35": [3.09, 7.86, 7.48], "O36": [4.84, 8.81, 0.21], "O37": [9.94, -0.06, 1.54], "O38": [6.3, 9.18, 3.72], "O39": [2.9, 2.65, 0.34], "O41": [5.38, 11.26, 6.51], "O42": [9.17, 7.83, 10.37], "O43": [7.18, 10.94, 1.63], "O44": [7.57, 8.22, 1.09], "O45": [4.99, 4.09, 1.54], "O46": [9.91, 10.68, 6.59], "O47": [1.06, 9.2, 8.93], "O48": [9.14, 2.78, 9.52], "O49": [11.18, 10.48, 4.37], "O51": [1.71, 1.79, 2.7], "O52": [12.27, 10.39, 0.06], "O54": [3.07, 5.38, 8.8], "O55": [8.93, 9.44, 2.96], "O56": [1.82, 0.98, 9.48], "O58": [1.95, 2.7, 7.22], "O61": [8.72, 8.69, 5.39], "O62": [5.65, 4.67, 4.61], "O63": [1.77, 4.42, 2.01], "O64": [11.68, 7.14, 9.57], "O65": [12.26, 0.9, 6.47], "O66": [0.56, 7.95, 11.33], "O67": [11.71, 4.04, 2.04], "Te68": [3.67, 4.34, 10.43], "Te69": [10.6, 2.1, 6.79], "Te70": [0.78, 0.28, 3.3], "Te71": [7.45, 2.79, 10.7], "Te72": [6.44, 10.98, 3.47], "Te74": [4.21, 9.67, 7.27], "Te75": [10.51, 1.73, 10.31], "Te76": [5.75, 5.74, 1.91], "Te77": [5.89, 11.11, 10.99], "Te78": [6.2, 1.14, 7.24], "Te79": [10.02, 0.63, 3.39], "Te80": [11.39, 7.61, 2.02], "Te81": [0.71, 4.12, 7.52], "Te82": [1.23, 11.34, 0.22], "Te83": [8.24, 7.83, 3.79], "Te84": [3.2, 8.0, 0.59], "Te85": [4.65, 2.19, 2.03], "Te86": [9.99, 3.72, 1.38], "Te87": [3.0, 1.41, 8.17], "Te89": [12.15, 8.91, 10.55], "Te90": [7.15, 3.55, 4.23], "Te91": [8.78, 9.99, 1.15], "Te93": [1.02, 3.07, 0.91], "Te94": [0.19, 11.18, 7.52], "Te95": [10.04, 5.18, 5.53], "Te96": [9.95, 6.9, 8.77], "Te97": [2.2, 7.17, 8.96], "Te100": [10.82, 9.21, 5.77], "Te101": [7.34, 7.95, 10.96], "H102": [10.7, 6.34, 1.23]}}]}